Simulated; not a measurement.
{"formula": "NaI", "space_group": "Fm-3m", "property": "the elastic constants, and the bulk, shear and Young's moduli", "method": {"name": "small strains, starting from the crystal as relaxed in RPBE", "program": "our DFT code", "run_in": "RPBE", "as_run": ["Our DFT code strained the relaxed crystal, in RPBE."], "in_general": "The cell is strained slightly along each independent direction, its atoms are relaxed, and the elastic constants are read from the stresses, in the ground state's own method and magnetic order. The moduli are Hill's means for a dense polycrystal at 0 K. They say how a perfect crystal gives at first, and nothing of when it yields or breaks. Our DFT code, VASP or ABINIT gives the forces and stresses, and our own scripts fit the constants to them. Outside our DFT code they also relax the atoms, and they correct VASP's stress for its cutoff."}, "notes": ["Our DFT code strained the relaxed crystal, in RPBE."], "structure": {"cell": {"a": 6.704}, "sites": [["Na", "4a", 0, 0, 0], ["I", "4b", 0.5, 0.5, 0.5]], "relaxed_in": "RPBE", "starting_structure": "a measured one from the Crystallography Open Database"}, "values": {"bulk_modulus_in_GPa": 12, "shear_modulus_in_GPa": 7, "Young's_modulus_in_GPa": 18}, "notes_on_the_results": {"notes": ["Elastic constants in GPa (atoms relaxed under strains of about 1%): C₁₁ = 22.1, C₁₂ = 7.4, C₄₄ = 6.9.", "A polycrystal, by Hill's mean: bulk modulus 12.3 GPa, shear modulus 7.1 GPa, Young's modulus 17.8 GPa, Poisson's ratio 0.26."]}, "run_times": {"this_calculation": ["Our DFT code, RPBE relaxation in a fixed cell for the elastic constants, 2 runs (2 atoms, 6×6×6 k-mesh, 1 step): 2 s each on 4 vCPUs (Intel Xeon)."]}}